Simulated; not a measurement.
{"material": "amorphous W₇₄Pt₁₉Al₇", "family": "amorphous metals", "design": {"base": "W", "second": "Al", "second_percent": 7, "third": "Pt", "third_percent": 19, "fourth": null, "fourth_percent": 0}, "nominal_atomic_percent": {"Al": 7.0, "Pt": 19.0, "W": 74.0}, "method": "One cell of this glass, which learned potentials quenched from the melt and DFT then relaxed. One cell's values scatter about the glass's. So fast a quench leaves more disorder than a real glass has, and the composition may really crystallise or unmix. VASP then calculated the cells in r²SCAN at one k-point, without spin. A cell counts as relaxed if no force is over 0.15 eV/Å. For the moduli, our DFT code relaxed the atoms of this cell further, to a tolerance of 0.01 eV/Å, in r²SCAN at one k-point, at VASP's volume and with spin treated as in VASP. No atom moved by more than 0.02 Å. Our DFT code then relaxed the atoms again under each of six strains, at ±1%. A cell gives no moduli if an atom then moves by over 0.15 Å. One k-point is coarse for a metal, so a finer mesh could move the moduli either way. The moduli are Voigt's averages, an upper bound. Neighbours are counted within the mean of their solid-angle shells, and their means are over the atoms. The mean bond length averages each kind of bond's median. The formation energy is from the elements' crystals and molecules, whose runs had their own cutoff and k-meshes, with no correction.", "check_against_measurements": {"summary": "Against measurements on amorphous metals, this method's mean error, and its root-mean-square error in a change, were: density 3% high and 9% (31 cases); Young's modulus 9% low and 17% (58 cases, and 2 with no value). Over amorphous materials of all sorts, they were 1% high and 2% for 50 bond lengths, and 1% high and 13% for 53 coordination numbers. No formation energy or thermal conductivity was compared. Magnetisations were compared almost only for alloys rich in Fe, Co and Ni. The spins start parallel, so a dilute alloy can keep a moment here and really be no ferromagnet, as Co₄₅Y₅₅ did, with 0.12 T. Moduli for which DFT relaxed the atoms under strain, as here, weren't compared with measurements. In those that were, a learned potential proposed how the atoms shift, which relaxes them less fully, and so gives stiffer values. So this record's method is probably further below measured moduli, on average, than that comparison shows.", "properties": {"density": {"bar": "missed, with an error in a change of 9%, against a bar of 5.5% and 80% for predicting no change", "least_change_taken_as_resolved": "10%"}, "Young's modulus": {"bar": "unchecked", "least_change_taken_as_resolved": "22%"}}}, "atoms_in_the_cell": {"Al": 8, "Pt": 19, "W": 75}, "density_g_per_cm3": 17.969, "youngs_modulus_gpa": 185.997, "mean_coordination": 12.471, "mean_bond_length_angstrom": 2.854, "formation_energy_ev_per_atom": 0.176, "bulk_modulus_gpa": 266.788, "shear_modulus_gpa": 67.205, "failures": [], "structure_from_the_learned_potential": {"cubic_cell_side_angstrom": 11.798, "positions_angstrom": {"Al": [[6.483, 9.432, 9.236], [6.925, 2.018, 3.683], [3.164, 2.795, 9.95], [4.512, 5.552, 0.509], [3.564, 0.498, 8.189], [1.042, 0.16, 6.951], [4.474, 7.841, 8.356], [11.788, 6.698, 11.373]], "Pt": [[8.537, 1.446, 5.531], [2.624, 4.379, 8.179], [1.658, 11.629, 9.591], [1.405, 0.247, 4.314], [5.987, 0.239, 9.185], [6.934, 8.74, 6.485], [6.678, 6.968, 8.768], [10.155, 1.428, 9.946], [9.602, 6.088, 10.216], [11.562, 8.604, 3.72], [2.457, 2.126, 6.519], [10.19, 1.69, 0.881], [4.596, 3.044, 5.155], [6.937, 11.512, 2.348], [11.64, 8.256, 7.968], [9.662, 6.402, 4.333], [0.388, 6.359, 1.895], [6.915, 5.489, 11.09], [7.574, 4.73, 3.834]], "W": [[5.233, 7.926, 11.372], [2.14, 7.163, 4.022], [7.554, 6.203, 6.217], [3.344, 11.045, 5.703], [4.728, 5.182, 9.675], [8.615, 10.887, 9.916], [5.076, 2.82, 7.994], [9.879, 6.212, 7.395], [7.904, 1.904, 8.324], [4.935, 5.434, 7.059], [3.969, 8.116, 5.612], [2.325, 2.781, 3.69], [2.433, 9.573, 7.92], [9.346, 0.539, 3.08], [11.674, 11.474, 2.17], [11.39, 2.039, 4.795], [5.906, 2.879, 10.576], [6.968, 6.307, 1.721], [7.62, 10.766, 4.884], [2.499, 9.721, 3.206], [10.166, 3.812, 8.621], [6.305, 10.642, 11.554], [2.728, 5.123, 2.422], [7.675, 1.089, 11.511], [6.856, 8.966, 1.805], [9.074, 10.532, 0.747], [10.48, 1.432, 7.288], [2.687, 6.937, 10.044], [8.64, 3.477, 10.825], [2.559, 7.883, 0.747], [4.428, 0.655, 3.737], [9.633, 3.182, 3.236], [5.238, 9.945, 4.136], [7.322, 3.568, 1.259], [7.555, 4.51, 8.454], [3.902, 9.86, 10.191], [2.624, 4.929, 5.403], [1.106, 9.009, 10.28], [1.095, 9.392, 5.755], [11.272, 3.888, 11.076], [5.1, 3.935, 2.733], [10.923, 10.755, 8.363], [0.349, 4.08, 6.702], [3.973, 0.598, 11.134], [1.947, 10.683, 0.34], [10.325, 8.731, 10.628], [5.081, 5.905, 4.505], [5.91, 0.795, 6.275], [8.27, 11.105, 7.375], [8.887, 8.488, 8.417], [3.416, 3.041, 0.765], [1.863, 4.848, 11.498], [2.222, 6.907, 7.183], [0.071, 6.683, 5.725], [5.075, 10.282, 7.264], [9.7, 8.801, 5.908], [6.906, 3.522, 6.165], [4.52, 7.555, 2.558], [0.094, 4.643, 3.944], [11.262, 11.23, 11.174], [9.417, 7.529, 1.524], [9.755, 4.901, 1.314], [0.509, 3.25, 1.813], [9.546, 4.011, 5.968], [11.738, 9.024, 1.152], [0.335, 5.687, 8.913], [0.713, 2.373, 8.819], [1.097, 1.67, 11.558], [9.251, 9.606, 3.189], [4.348, 10.264, 1.444], [5.403, 1.453, 1.318], [7.259, 7.716, 4.019], [7.877, 8.162, 11.129], [10.627, 11.217, 5.256], [2.513, 0.833, 1.933]]}}, "structure_relaxed_by_dft": {"cubic_cell_side_angstrom": 11.785, "positions_angstrom": {"Al": [[6.481, 9.418, 9.204], [6.923, 1.976, 3.673], [3.077, 2.842, 9.99], [4.485, 5.555, 0.525], [3.579, 0.511, 8.206], [1.037, 0.153, 6.955], [4.498, 7.776, 8.352], [11.716, 6.685, 11.398]], "Pt": [[8.551, 1.435, 5.475], [2.6, 4.372, 8.185], [1.673, 11.597, 9.59], [1.457, 0.264, 4.341], [5.968, 0.222, 9.205], [6.872, 8.711, 6.49], [6.766, 6.939, 8.721], [10.094, 1.392, 9.925], [9.508, 6.082, 10.335], [11.64, 8.723, 3.7], [2.462, 2.145, 6.518], [10.123, 1.669, 0.828], [4.598, 3.054, 5.133], [6.886, 11.471, 2.372], [11.578, 8.344, 7.919], [9.738, 6.581, 3.899], [0.316, 6.434, 1.989], [6.922, 5.412, 11.047], [7.645, 4.829, 3.84]], "W": [[5.209, 7.934, 11.385], [2.102, 7.158, 4.093], [7.585, 6.182, 6.175], [3.376, 11.049, 5.718], [4.719, 5.201, 9.687], [8.615, 10.86, 9.907], [5.027, 2.814, 7.975], [9.78, 6.227, 7.523], [7.87, 1.89, 8.262], [4.938, 5.375, 7.069], [3.947, 8.072, 5.651], [2.321, 2.797, 3.717], [2.458, 9.567, 7.897], [9.323, 0.51, 3.033], [11.64, 11.409, 2.223], [11.394, 2.064, 4.728], [5.838, 2.821, 10.532], [7.008, 6.177, 1.645], [7.714, 10.697, 4.879], [2.592, 9.749, 3.255], [10.175, 3.806, 8.611], [6.304, 10.585, 11.565], [2.686, 5.142, 2.47], [7.631, 1.066, 11.498], [6.852, 8.885, 1.822], [9.035, 10.468, 0.728], [10.441, 1.451, 7.237], [2.726, 6.862, 10.078], [8.632, 3.423, 10.805], [2.595, 7.867, 0.748], [4.448, 0.69, 3.747], [9.562, 3.105, 3.252], [5.264, 9.949, 4.148], [7.501, 3.507, 1.363], [7.461, 4.431, 8.43], [3.926, 9.863, 10.144], [2.572, 4.912, 5.413], [1.169, 8.936, 10.246], [1.135, 9.394, 5.757], [11.262, 3.839, 11.041], [5.187, 3.95, 2.673], [10.922, 10.839, 8.441], [0.339, 4.09, 6.791], [3.974, 0.601, 11.142], [1.96, 10.675, 0.349], [10.349, 8.73, 10.519], [5.022, 5.888, 4.494], [5.906, 0.832, 6.257], [8.263, 11.122, 7.365], [8.904, 8.594, 8.332], [3.356, 3.061, 0.802], [1.808, 4.921, 11.648], [2.148, 6.906, 7.214], [11.714, 6.666, 5.748], [5.086, 10.281, 7.279], [9.591, 8.744, 5.775], [6.931, 3.513, 6.074], [4.51, 7.507, 2.562], [0.078, 4.65, 3.984], [11.258, 11.208, 11.176], [9.464, 7.535, 1.315], [9.85, 4.853, 1.292], [0.477, 3.267, 1.836], [9.541, 4.04, 5.983], [11.742, 9.043, 1.084], [0.299, 5.772, 8.908], [0.694, 2.3, 8.79], [1.064, 1.632, 11.615], [9.221, 9.485, 3.154], [4.355, 10.253, 1.457], [5.392, 1.543, 1.36], [7.204, 7.674, 4.023], [7.842, 8.169, 11.088], [10.667, 11.203, 5.168], [2.528, 0.852, 1.943]]}}, "run_times": ["tight r²SCAN relaxation in our DFT code, 6 runs (98 to 102 atoms): 38 to 429 s each on 16 vCPUs (AMD EPYC, Intel Xeon).", "r²SCAN relaxations in our DFT code at a strain of each sign, 21 runs (98 to 102 atoms): 90 to 397 s each on 16 vCPUs (AMD EPYC, Intel Xeon)."]}